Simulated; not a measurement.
{"formula": "Hg2GeS4", "space_group": "I-4", "property": "band gap", "method": {"name": "HSE06, without phonons or spin–orbit coupling, but for the values that name the coupling", "program": "dft", "known_error": "In our tests on 150 semiconductors to which it gave 1 to 4 eV, HSE06 missed the measured gap by 0.3 eV on average, and was up to about 1 eV too narrow in ionic ones."}, "notes": ["The change that spin–orbit coupling makes to the gap is from HSE06 made self-consistent with it."], "structure": {"cell": {"a": 5.512, "c": 11.065}, "sites": [["Hg", "2a", 0, 0, 0], ["Hg", "2c", 0, 0.5, 0.25], ["Ge", "2b", 0, 0, 0.5], ["S", "8g", 0.1949, 0.2496, 0.6258]], "relaxed_in": "r²SCAN", "starting_structure": "a calculated one from the Open Quantum Materials Database"}, "values": {"band_gap_eV": 2.01, "gap_type": "direct", "valence_top_at": "Γ", "conduction_bottom_at": "Γ", "least_direct_gap_eV": 2.01, "band_gap_with_spin_orbit_eV": 1.99, "least_direct_gap_with_spin_orbit_eV": 1.99}, "ground_state": {"method": "r²SCAN", "program": "dft", "energy_above_hull_meV_per_atom": 12, "band_gap_eV": 1.4, "band_gap_with_spin_orbit_eV": 1.4, "magnetic_order": "none"}, "run_times": {"this_property": ["HSE06 single point with band energies, 2 runs (7 atoms): 5 s (3×3×3 k-mesh, bands at 1 k-point) and 35 s (5×5×5 k-mesh, bands at 4 k-points) on 16 vCPUs.", "HSE06+SOC single point with band energies (7 atoms, 3×3×3 k-mesh, bands at 1 k-point): 57 s on 16 vCPUs (Intel Xeon).", "Together these used 26 vCPU-minutes."]}}